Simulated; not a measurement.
{"formula": "NdIrIn2", "space_group": "Cmcm", "property": "surface energy and work function", "of": {"face": "(0 0 1)", "termination": "In, with NdIr at 1.58 Å beneath it as cut"}, "method": {"name": "r²SCAN on a slab", "program": "our DFT code", "known_error": "In our r²SCAN tests, work functions were 0.2 eV too low on average and up to 0.7 (37 faces of 16 crystals), and five elements' mean surface energies within 21% of measurement; compounds' are untested."}, "notes": ["The surface stress is rough: in our test on one face of a metal, it went from 0.8 to 1.9 N/m with the mesh and the thickness.", "The slab is bare and stoichiometric. A learned potential (PET-OMat) chose its cut and starting positions, from which r²SCAN relaxed it. A reconstruction may have been missed, and no other thickness was tried.", "The values leave out spin–orbit coupling.", "The remaining notes are on the crystal's structure and ground state.", "Nd is calculated as trivalent, with its 4f electrons held in the core, so their moment and levels are left out. Its PAW file is pslibrary's, regenerated with an added f projector that was set by agreement with VASP.", "The ground state's values with spin–orbit coupling are our DFT code's without it, plus the changes that VASP finds in r²SCAN, since our DFT code can't add it with our PAW files that hold 4f electrons in the core."], "structure": {"cell": {"a": 4.402, "b": 10.41, "c": 7.951}, "sites": [["Nd", "4c", 0, 0.0694, 0.25], ["Ir", "4c", 0, 0.7817, 0.25], ["In", "8f", 0, 0.3539, 0.0517]], "relaxed_in": "r²SCAN", "starting_structure": "a calculated one from the Materials Project", "slab": {"atoms": 16, "thickness_A": 15.9, "surface_cell": {"a": 4.4, "b": 5.65, "gamma": 67.1}}}, "values": {"surface_energy_J_per_m2": 1.15, "work_function_eV": 3.95, "tensile_surface_stress_averaged_over_directions_N_per_m": 1.5, "outer_atoms_move_out_from_slab_middle_A": {"In": -0.09}}, "ground_state": {"method": "r²SCAN", "program": "our DFT code", "energy_above_hull_meV_per_atom": 0, "magnetic_order_without_4f_moments": "none"}, "notes_on_the_results": {"notes": ["The cut breaks 17.5 Nd–In (3.35 Å), 13.1 In–In (3.15 to 3.19 Å) and 8.7 Ir–In (2.78 Å) bonds per nm², for the two new faces together."]}, "run_times": {"this_property": ["The learned potential PET-OMat, first guess at the structure, which DFT may not use (8 atoms): 11 s on 4 vCPUs (AMD EPYC).", "The learned potential PET-OMat, screening and relaxations of candidate slabs, 3 runs (at most 112 atoms): from 22 s (1 face) to 2.3 min (14 faces) on 16 vCPUs (AMD EPYC), summing to 3.1 min.", "Our DFT code, r²SCAN relaxation in a fixed cell, 3 runs (cell with vacuum): from 21 s (16 atoms, 81 k-points, 4 steps) to 50 s (40 atoms, 20 k-points, 6 steps) on 16 vCPUs (AMD EPYC), summing to 1.8 min.", "Our DFT code, r²SCAN single point, 6 runs: from 14 s (8 atoms, 1,183 k-points) to 55 s (40 atoms, 42 k-points, cell with vacuum) on 16 vCPUs (AMD EPYC), summing to 2.7 min.", "Together these used 2.1 vCPU-hours.", "These runs were for 3 cuts of its faces together."]}}